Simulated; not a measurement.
{"formula": "Li3CeBi2", "space_group": "P-3m1", "property": "infrared spectrum", "method": {"name": "r²SCAN, from the harmonic vibrations at Γ and the Born charges, with those charges from Berry phases, and with the electronic permittivity in HSE06", "program": "dft", "known_error": "In our tests of r²SCAN on 200 measured infrared and Raman lines of 41 crystals, half of the frequencies were within 1.6% and nine in ten within 7%, soft ones worst, but no intensity was compared with a measurement; none of those tests was on a magnet."}, "notes": ["In our tests HSE06's electronic permittivity was 5% below the measured one in MnO, and 7 to 25% below PBEsol+U's in four oxides.", "By symmetry, the optical modes are 2A1g + 2Eg, seen in Raman spectra alone; and 3A2u + 3Eu, seen in infrared spectra alone.", "Only a few kinds of bond are examined in naming a mode's motion, so it may also stretch others.", "The magnetic order has less symmetry than the atoms, and the modes are averaged over its domains, so any splitting that it causes is left out.", "The lines are at their harmonic, transverse frequencies. Stability away from Γ wasn't calculated. Intensities are areas, averaged over directions and for a mole of the formula as it's written. A relative one has the largest as 100, and is null where symmetry forbids the line. Brackets give the direction of the field that is absorbed. Only the main shares of the kinetic energy are given.", "The remaining notes are on the crystal's structure and ground state.", "r²SCAN leaves the 4f electron of trivalent Ce at the Fermi level, which can make an insulator a metal. A partly filled 4f shell has several states in r²SCAN, and a calculation can end in one that is up to 0.1 eV per atom above the lowest.", "The ground state's two gaps alone don't show whether spin–orbit coupling has inverted the bands.", "In our tests on intermetallic compounds and pnictides of trivalent Ce, HSE06 narrowed the gap in over a third, and widened it in most others. So the gap in r²SCAN can be too wide as well as too narrow.", "With spin–orbit coupling a gap in r²SCAN is usually too narrow, unless the bands are inverted, so it needn't be nearer the real one than the gap without.", "r²SCAN can choose the wrong magnetic order, or give one to a crystal that really has none."], "caution": "Some of these results are doubtful; see the notes after them.", "structure": {"cell": {"a": 4.716, "c": 7.541}, "sites": [["Li", "1a", 0, 0, 0], ["Li", "2d", "1/3", "2/3", 0.1429], ["Ce", "1b", 0, 0, 0.5], ["Bi", "2d", "1/3", "2/3", 0.754]], "relaxed_in": "r²SCAN", "starting_structure": "a measured one from the Crystallography Open Database"}, "values": {"infrared_active_lines": 6, "strongest_line_cm-1": 183, "its_intensity_km_per_mol": 1018, "total_intensity_km_per_mol": 2270, "highest_polar_longitudinal_frequency_cm-1": 353, "lines": [{"frequency_cm-1": 64, "symmetry": "Eg", "relative_intensity": null, "raman_active": true, "kinetic_energy": "Bi 98%"}, {"frequency_cm-1": 86, "symmetry": "A1g", "relative_intensity": null, "raman_active": true, "kinetic_energy": "Bi 100%"}, {"frequency_cm-1": 93, "symmetry": "Eu (⊥ c)", "relative_intensity": 28, "raman_active": false, "kinetic_energy": "Ce 76%, Bi 23%"}, {"frequency_cm-1": 102, "symmetry": "A2u (∥ c)", "relative_intensity": 32, "raman_active": false, "kinetic_energy": "Ce 65%, Bi 27%"}, {"frequency_cm-1": 183, "symmetry": "Eu (⊥ c)", "relative_intensity": 100, "raman_active": false, "kinetic_energy": "Li 96%", "motion": "stretches Li–Bi"}, {"frequency_cm-1": 224, "symmetry": "A2u (∥ c)", "relative_intensity": 13, "raman_active": false, "kinetic_energy": "Li 93%", "motion": "stretches Li–Bi"}, {"frequency_cm-1": 262, "symmetry": "A1g", "relative_intensity": null, "raman_active": true, "kinetic_energy": "Li 100%", "motion": "stretches Li–Bi"}, {"frequency_cm-1": 279, "symmetry": "A2u (∥ c)", "relative_intensity": 45, "raman_active": false, "kinetic_energy": "Li 95%", "motion": "stretches Li–Bi"}, {"frequency_cm-1": 335, "symmetry": "Eg", "relative_intensity": null, "raman_active": true, "kinetic_energy": "Li 98%", "motion": "stretches Li–Bi"}, {"frequency_cm-1": 352, "symmetry": "Eu (⊥ c)", "relative_intensity": 4, "raman_active": false, "kinetic_energy": "Li 99%", "motion": "stretches Li–Bi"}]}, "ground_state": {"method": "r²SCAN", "program": "dft", "energy_above_hull_meV_per_atom": 0, "magnetic_order": "antiferromagnetic"}, "notes_on_the_results": {"notes": ["The Born charges, as means over directions and each element's atoms, are 1.08 for Li, 3.59 for Ce and −3.41 for Bi. A line's dipole needn't follow from the mean Born charges, since their principal values run from 0.69 to 1.77 for Li and from 2.74 to 4.02 for Ce.", "Spin–orbit coupling more than halves the gap in r²SCAN, so these values, which leave it out, may be far off."]}, "run_times": {"this_property": ["r²SCAN finite-difference Γ-point phonons with their ground state (12 atoms, 144 k-points, spin-polarised): 19 min on 16 vCPUs (AMD EPYC).", "r²SCAN single point with Berry-phase polarisation, 13 runs (12 atoms, 200 k-points, spin-polarised): 67 s to 3.6 min each on 16 vCPUs (AMD EPYC), summing to 32 min.", "HSE06 single point (12 atoms, 32 k-points, spin-polarised): 6.5 min on 16 vCPUs (AMD EPYC).", "HSE06 DFPT permittivity and Born charges with their ground state (12 atoms, 32 k-points, 600-point non-uniform k-mesh for the field's response in a reduced basis, 12-point k-mesh for the exact exchange in that response, spin-polarised): 1.8 h on 32 vCPUs (Intel Xeon).", "Together these used 72 vCPU-hours."]}}